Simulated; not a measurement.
{"formula": "CaMg8Ag4", "space_group": "I4/mmm", "property": "optical response and colour of a metal", "method": {"name": "r²SCAN", "program": "dft", "known_error": "In our tests on 21 metals, its reflectance near 633 nm missed the measured one by 4 percentage points in the median, but by 19 to 28 in copper, TiN and AuAl₂, and in an earlier test by 38 in VN."}, "notes": ["The spectrum is that of independent particles, without local fields or spin–orbit coupling. The free electrons' damping isn't calculated, but taken as 0.1 eV. The transitions between bands are smeared by 0.1 eV, and their lifetimes, which would smooth peaks and dips, are left out.", "A reflectance is a flat surface's at normal incidence, and the colour is that of its mirror reflection in daylight. They and ε are means over polarisations. The film is free-standing and has that mean ε, and the sunlight is AM1.5G. The sphere is far smaller than the wavelength, and a value for a range is a mean over photon energy.", "r²SCAN puts the filled d bands of Ag too high, so any transitions from them begin too low, in a true metal by some tenths of an eV.", "The lowest plasmon is taken as the first energy at which ε₁ rises through zero with an ε₂ under 2, or under 5 if that zero is sharp. The strongest peak of energy loss can lie far higher. Over 8 eV ε₁ often grazes zero, so the plasmon can be many eV wide, and another zero could have counted. Its energy hasn't been tested against measurement."], "values": {"unscreened_plasma_energy_of_free_electrons_eV": 5.18, "least_unscreened_plasma_energy_over_polarisations_eV": 5.05, "polarisation_of_plasmon_and_onset": "none, as they are those of the mean ε", "lowest_plasmon_eV": 9.34, "interband_onset_eV": null, "reflectance_percent": {"450 nm": 70, "550 nm": 77, "633 nm": 81, "650 nm": 82}, "permittivity_at_633_nm": {"ε1": -16, "ε2": 8.6}, "interband_ε2": {"0.5 eV": 164, "0.75 eV": 58, "1 eV": 37, "1.25 eV": 19, "1.5 eV": 13, "2 eV": 8.1, "3 eV": 5.8, "5 eV": 2.2}, "plasmonic_quality_−ε1/ε2_at_633_nm": 1.9, "colour_CIELAB": {"L*": 90, "a*": 1, "b*": 6, "C*": 6}, "sunlight_absorbed_by_an_opaque_piece_percent": 18, "daylight_through_a_10_nm_film_percent": 37, "width_of_hyperbolic_range_eV": 0.0, "absorption_of_a_small_sphere_in_water_um2_per_um3": {"400 to 700 nm": 21, "700 to 1350 nm": 1.9}, "mean_interband_ε2_from_800_to_2500_nm": 46}, "structure": {"cell": {"a": 9.82, "c": 5.667}, "sites": [["Ca", "2a", 0, 0, 0], ["Mg", "8i", 0.3442, 0, 0], ["Mg", "8j", 0.2824, 0.5, 0], ["Ag", "8f", 0.25, 0.25, 0.25]], "relaxed_in": "r²SCAN", "starting_structure": "a calculated one from the Alexandria database"}, "ground_state": {"method": "r²SCAN", "program": "dft", "energy_above_hull_meV_per_atom": 11, "magnetic_order": "none"}, "notes_on_the_results": {"notes": ["The free electrons' plasma energy is 5.18 eV (5.2 across c and 5.0 along c). With the transitions between bands, the lowest plasmon lies at 9.34 eV, where the mean ε₁ rises through zero and ε₂, with the free electrons' part, is 0.64.", "The mean ε₂ of the transitions between bands is already over 1 at 0.3 eV, the lowest energy that is looked at, so no onset is given. A clear window, in which it stays under 1 just above the plasmon, is looked for only where the plasmon lies under 5 eV.", "The absorption of a small sphere of it in water has no strong, clear peak between 0.5 and 5 eV, but rises to 208 μm² per μm³ by 5 eV. The sphere's plasmon needs ε₁ near −3.5 and a small ε₂."]}, "run_times": {"this_property": ["r²SCAN single point with independent-particle optics (13 atoms, 256 k-points, 83 empty bands, k·p interpolation between the k-points): 20 min on 4 vCPUs (AMD EPYC 9R45)."]}}